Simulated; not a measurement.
{"subject": "A step of wet etching: the Si–C bond of Si(OSiH₃)(OH)₂–CH₃, attacked in water by two HF, with 3 further water molecules", "context": "The cluster is a free molecule that stands for one site of a low-k organosilicate, with no lattice to hold it. The etchant is met in concentrated HF. Clusters and etchants are crossed systematically, so this needn't be a workable etch, and one step's rate isn't a film's etch rate.", "cluster_smiles": "O[Si:1](O)(O[SiH3])[CH3:2]", "etchant_smiles": "[FH:3].F", "numbered_atoms": "1 is the centre, 2 leaves it, and 3 or an atom like it attacks. Protons on N, O, S and halogens are free to move, so the names are of the starting forms.", "total_charge": 0, "method": {"search": "A learned potential (OrbMol-v2), with a correction for the solvent that we fitted to DFT, searched at random for the complexes, intermediates and saddles, with protons passing directly or by way of the other molecules. It kept only paths on which the named etchant breaks the named bond, though a water may bind the centre too, and which leave the cluster's other bonds whole. So an attack by another of the molecules, on another bond or on a capping group may be faster. Most of that search ran on a quicker network that we taught to copy the potential, which then refined the lowest. All structures are closed shells, so no path by way of radicals, or of the solid's own electrons and holes, was searched.", "structures_and_vibrations": "B3LYP-D4 in PySCF, in a C-PCM continuum of water with SMD's radii (but at least 2 Å for metals), then converged the lowest candidates, followed each saddle downhill to both its ends by relaxations in short steps, and gave the vibrations, by differences of its forces. Its basis is def2-SVP on H to F, and def2-TZVP on heavier atoms without the main groups' f functions, with diffuse functions on N, chalcogens and halogens. Every structure, vibration and energy here is from DFT or beyond. ", "energies": "Final energies are single points by PySCF, in the def2-TZVPD basis with density fitting, in SMD's continuum of water at 25 °C, with SMD18's radii for Br and I and at least 2 Å for each metal. Elements past Kr have def2's scalar-relativistic core potentials, and there is no other relativity, no spin–orbit coupling and no counterpoise correction. The second continuum is C-PCM, with 1.2 times the van der Waals radii (1.32 Å for H, and at least 2.4 Å for metals) and no surface tensions. The values in a vacuum are on the same structures. There most ions with two or more negative charges don't bind their last electrons, which only the basis holds in. CCSD(T) is a composite estimate of its basis limit in a vacuum, with ωB97M-V's solvation energy added: Hartree–Fock in quadruple zeta, MP2's correlation extrapolated from triple and quadruple zeta (both by PySCF), and Psi4's DLPNO-CCSD(T) less its local MP2 in triple zeta, with its normal cut-offs, but for a tight one on pairs and looser ones on triples. The bases are jun-cc-pV(n+d)Z for H, B to F and Al to Cl, cc-pwCVnZ for the d block, and aug-cc-pwCVnZ less its highest diffuse shell for the heavier p block, with core potentials from Cu on. The d block's outer cores and the heavier p block's d shells are correlated, and other cores are frozen. On 14 small reactions of ours, the local approximation was 0.014 eV (0.6% of their mean size) from canonical CCSD(T) on average, and at most 0.04 eV (3%), and bound every complex a little too weakly.", "charges_and_bond_orders": "Charges, Wiberg's bond orders (both in intrinsic atomic orbitals) and frontier levels are ωB97M-V's in SMD. Atoms are numbered by their lines in that point's own structure, and angles are in degrees.", "free_energies": "A free energy adds to each method's energy the zero-point and thermal terms of a rigid rotor and harmonic oscillator, with Grimme's free-rotor entropy for soft modes, at 1 mol/L. Each state is the lowest arrangement that was found for it, with no symmetry number or entropy of conformers, so values are for one bond. Changes of conformer and of hydrogen bonds, the moves of protons away from an intermediate's centre or within the reactants' and products' complexes, and a metal's uptake of water are all taken to be fast.", "barriers_and_rates": "The barrier is the largest rise in free energy along the path, from the separate reactants, their complex, or any intermediate that is reached before that rise's top. B3LYP-D4, with estimated thermal terms, judges which minima off the path are so reached. But where such a minimum seemed deep enough to raise the barrier, and its way in lay within about 30 kJ/mol of that top, ωB97M-V at 25 °C settles it for all methods. Every method's barrier is along the path that is lowest by ωB97M-V, which needn't be its own lowest. Rates are Eyring's, with no tunnelling or recrossing. The continuum is that of pure water at 25 °C at every temperature, which is a rough stand-in for a hot or concentrated bath, and its own entropy is counted in the energy. Bringing molecules together costs a gas's entropy here, so a barrier from the separate reactants probably grows too fast with temperature, by roughly 15 kJ/mol in 100 K, and these rates give no reliable activation energy."}, "known_errors": "These calculations missed their check against measurements, in every method. On 31 measured rates of molecules in water, ωB97M-V's barriers are 13 kJ/mol (17%) off on average, which is over a hundredfold in rate. It orders 49 of 53 clearly different pairs of molecules' rates rightly, but its differences are about as far off as the measured ones are large. Against 19 etch rates of Si, Ge and their compounds, each taken as one site's barrier, it's 27 kJ/mol (30%) off, and orders only 16 of 21 clear pairs rightly, so it doesn't predict selectivities. Its 22 activation energies are 30 kJ/mol (51%) too low on average. No molecule tested an oxidation, fluoride's attack on Si, or any bond of Si or Ge but Si–O, and nothing tested HfO₂, ZrO₂, a low-k film or any III–V compound but AlN. In our own tests, three new searches in place of the one, with an earlier and less thorough way of following them up, moved 102 barriers by 4 kJ/mol (6%) on average, 13 of them by over 10, and by at most 26. Converging and vibrating the structures again in a triple-zeta basis on every atom moved 21 smaller cases' barriers by 1.2 kJ/mol (1.4%) on average, and by at most 4. The forces leave out the grid's response. Adding it, on a finer grid, moved 34 structures' free energies by 0.3 kJ/mol on average (0.4% of a typical barrier), and by at most 3.", "separate_reactants": {"about": "The zero of every level is the cluster alone at 1 mol/L, and the etchant together with its waters at 1 mol/L, each in the continuum. That leaves out the coming together of HF and HF from a dilute bath, whose free energy is +4 kJ/mol by ωB97M-V at 1 mol/L, from three waters round each.", "cluster": {"centre": "Si2", "centre's_charge": 1.86, "centre's_neighbours": [{"atoms": "Si2–C1", "group": "CH₃, which leaves", "length_ang": 1.839, "bond_order": 0.8, "charge": -0.94}, {"atoms": "Si2–O3", "group": "OH", "length_ang": 1.648, "bond_order": 0.75, "charge": -0.91, "hydrogen_bonds_accepted": 0, "angle_from_the_leaving_atom": 107}, {"atoms": "Si2–O4", "group": "OH", "length_ang": 1.653, "bond_order": 0.74, "charge": -0.92, "hydrogen_bonds_accepted": 0, "angle_from_the_leaving_atom": 114}, {"atoms": "Si2–O5", "group": "O(Si)", "length_ang": 1.635, "bond_order": 0.72, "charge": -1.02, "hydrogen_bonds_accepted": 0, "angle_from_the_leaving_atom": 112}], "highest_filled_eV": -10.98, "lowest_empty_eV": 0.73}, "etchant_with_its_waters": {"molecules": "2 HF + 3 H₂O", "highest_filled_eV": -11.835}}, "mechanism": "associative: the centre takes a new group, and the bond breaks afterwards", "lowest_path_found": [{"point": "the reactants' complex", "molecules": "Si₂CH₈O₃ + 2 HF + 3 H₂O", "free_energy_at_25_C_kJ_per_mol": {"ωB97M-V": 24.3, "PBE0-D3(BJ)": 17.8, "r²SCAN-D4": 17.5, "LC-ωPBE-D3(BJ)": 23.5, "ωB97M-V in C-PCM": 23.0}, "energy_without_thermal_terms_by_ωB97M-V_kJ_per_mol": -36.4, "centre": "Si2", "centre's_charge": 1.85, "centre's_neighbours": [{"atoms": "Si2–C6", "group": "CH₃, which leaves", "length_ang": 1.837, "bond_order": 0.82, "charge": -0.94}, {"atoms": "Si2–O1", "group": "OH", "length_ang": 1.664, "bond_order": 0.7, "charge": -0.88, "hydrogen_bonds_accepted": 1, "angle_from_the_leaving_atom": 112}, {"atoms": "Si2–O3", "group": "OH", "length_ang": 1.64, "bond_order": 0.76, "charge": -0.9, "hydrogen_bonds_accepted": 1, "angle_from_the_leaving_atom": 111}, {"atoms": "Si2–O4", "group": "O(Si)", "length_ang": 1.634, "bond_order": 0.73, "charge": -1.01, "hydrogen_bonds_accepted": 0, "angle_from_the_leaving_atom": 111}]}, {"point": "saddle 1", "what": "Between the two ends of its descents, Si2–F7 forms, H25 moves from F7 to O10 and H26 moves from O10 to O11.", "unstable_mode_per_cm": "173i", "that_mode_mostly_changes": ["Si2–F7", "F7–H25"], "free_energy_at_25_C_kJ_per_mol": {"ωB97M-V": 74.2, "PBE0-D3(BJ)": 77.2, "r²SCAN-D4": 67.9, "LC-ωPBE-D3(BJ)": 78.4, "ωB97M-V in C-PCM": 83.7}, "energy_without_thermal_terms_by_ωB97M-V_kJ_per_mol": 4.1, "centre": "Si2", "centre's_charge": 1.8, "centre's_neighbours": [{"atoms": "Si2–C6", "group": "CH₃, which leaves", "length_ang": 1.859, "bond_order": 0.8, "charge": -0.92}, {"atoms": "Si2–O1", "group": "OH", "length_ang": 1.682, "bond_order": 0.69, "charge": -0.87, "hydrogen_bonds_accepted": 1, "angle_from_the_leaving_atom": 118}, {"atoms": "Si2–O3", "group": "OH", "length_ang": 1.66, "bond_order": 0.74, "charge": -0.9, "hydrogen_bonds_accepted": 0, "angle_from_the_leaving_atom": 120}, {"atoms": "Si2–O4", "group": "O(Si)", "length_ang": 1.72, "bond_order": 0.58, "charge": -1.01, "hydrogen_bonds_accepted": 1, "angle_from_the_leaving_atom": 101}, {"atoms": "Si2–F7", "group": "F", "length_ang": 2.122, "bond_order": 0.23, "charge": -0.61, "hydrogen_bonds_accepted": 1, "angle_from_the_leaving_atom": 84}], "other_changing_bonds": [{"atoms": "F7–H25", "length_ang": 1.282, "bond_order": 0.29}, {"atoms": "O10–H25", "length_ang": 1.099, "bond_order": 0.54}, {"atoms": "O10–H26", "length_ang": 1.042, "bond_order": 0.62}, {"atoms": "O11–H26", "length_ang": 1.5, "bond_order": 0.21}]}, {"point": "intermediate 1", "what": "an adduct", "molecules": "Si₂CH₈O₃F⁻ + HF + H₃O⁺ + 2 H₂O", "free_energy_at_25_C_kJ_per_mol": {"ωB97M-V": 54.6, "PBE0-D3(BJ)": 57.1, "r²SCAN-D4": 48.2, "LC-ωPBE-D3(BJ)": 58.0, "ωB97M-V in C-PCM": 60.4}, "energy_without_thermal_terms_by_ωB97M-V_kJ_per_mol": -22.8, "centre": "Si2", "centre's_charge": 1.82, "centre's_neighbours": [{"atoms": "Si2–C6", "group": "CH₃, which leaves", "length_ang": 1.868, "bond_order": 0.78, "charge": -0.92}, {"atoms": "Si2–O1", "group": "OH", "length_ang": 1.706, "bond_order": 0.65, "charge": -0.85, "hydrogen_bonds_accepted": 1, "angle_from_the_leaving_atom": 120}, {"atoms": "Si2–O3", "group": "OH", "length_ang": 1.697, "bond_order": 0.67, "charge": -0.87, "hydrogen_bonds_accepted": 1, "angle_from_the_leaving_atom": 122}, {"atoms": "Si2–O4", "group": "O(Si)", "length_ang": 1.833, "bond_order": 0.45, "charge": -0.96, "hydrogen_bonds_accepted": 1, "angle_from_the_leaving_atom": 92}, {"atoms": "Si2–F7", "group": "F", "length_ang": 1.742, "bond_order": 0.48, "charge": -0.66, "hydrogen_bonds_accepted": 0, "angle_from_the_leaving_atom": 94}]}, {"point": "saddle 2", "what": "Between the two ends of its descents, Si2–C6 breaks, H22 moves from O9 to F8 and H25 moves from F8 to C6.", "unstable_mode_per_cm": "1049i", "that_mode_mostly_changes": ["F8–H25", "C6–H25"], "free_energy_at_25_C_kJ_per_mol": {"ωB97M-V": 170.9, "PBE0-D3(BJ)": 169.4, "r²SCAN-D4": 151.3, "LC-ωPBE-D3(BJ)": 172.9, "ωB97M-V in C-PCM": 180.1}, "energy_without_thermal_terms_by_ωB97M-V_kJ_per_mol": 96.8, "centre": "Si2", "centre's_charge": 1.88, "centre's_neighbours": [{"atoms": "Si2–C6", "group": "CH₄, which leaves", "length_ang": 2.061, "bond_order": 0.43, "charge": -0.87}, {"atoms": "Si2–O1", "group": "OH", "length_ang": 1.68, "bond_order": 0.69, "charge": -0.86, "hydrogen_bonds_accepted": 1, "angle_from_the_leaving_atom": 129}, {"atoms": "Si2–O3", "group": "OH", "length_ang": 1.672, "bond_order": 0.71, "charge": -0.9, "hydrogen_bonds_accepted": 0, "angle_from_the_leaving_atom": 115}, {"atoms": "Si2–O4", "group": "O(Si)", "length_ang": 1.723, "bond_order": 0.57, "charge": -1.02, "hydrogen_bonds_accepted": 1, "angle_from_the_leaving_atom": 87}, {"atoms": "Si2–F7", "group": "F", "length_ang": 1.71, "bond_order": 0.51, "charge": -0.64, "hydrogen_bonds_accepted": 0, "angle_from_the_leaving_atom": 85}], "other_changing_bonds": [{"atoms": "C6–H25", "length_ang": 1.312, "bond_order": 0.47}, {"atoms": "F8–H22", "length_ang": 1.447, "bond_order": 0.19}, {"atoms": "F8–H25", "length_ang": 1.264, "bond_order": 0.3}, {"atoms": "O9–H22", "length_ang": 1.032, "bond_order": 0.64}]}, {"point": "the products' complex", "molecules": "Si₂H₅O₃F + CH₄ + HF + 3 H₂O", "free_energy_at_25_C_kJ_per_mol": {"ωB97M-V": -85.5, "PBE0-D3(BJ)": -79.1, "r²SCAN-D4": -91.5, "LC-ωPBE-D3(BJ)": -78.6, "ωB97M-V in C-PCM": -85.5}, "energy_without_thermal_terms_by_ωB97M-V_kJ_per_mol": -138.6, "centre": "Si2", "centre's_charge": 2.0, "centre's_neighbours": [{"atoms": "Si2–C6", "group": "CH₄, which leaves", "length_ang": 3.836, "bond_order": 0, "charge": -0.67}, {"atoms": "Si2–O1", "group": "OH", "length_ang": 1.615, "bond_order": 0.8, "charge": -0.93, "hydrogen_bonds_accepted": 0}, {"atoms": "Si2–O3", "group": "OH", "length_ang": 1.625, "bond_order": 0.76, "charge": -0.91, "hydrogen_bonds_accepted": 1}, {"atoms": "Si2–O4", "group": "O(Si)", "length_ang": 1.609, "bond_order": 0.74, "charge": -1.02, "hydrogen_bonds_accepted": 0}, {"atoms": "Si2–F7", "group": "F", "length_ang": 1.607, "bond_order": 0.62, "charge": -0.58, "hydrogen_bonds_accepted": 0}]}], "barrier": {"at_25_C_kJ_per_mol": {"ωB97M-V": 170.9, "PBE0-D3(BJ)": 169.4, "r²SCAN-D4": 151.3, "LC-ωPBE-D3(BJ)": 172.9, "ωB97M-V in C-PCM": 180.1}, "range_over_the_methods_kJ_per_mol": 28.8, "that_range_as_percent_of_ωB97M-V's_barrier": 17, "by_ωB97M-V_it_runs": "from the separate reactants to saddle 2", "its_parts_by_ωB97M-V_kJ_per_mol": {"energy_in_a_vacuum": 91.3, "the_continuum": 5.5, "zero_point_energy": 11.6, "thermal_enthalpy": -5.8, "minus_T_times_entropy": 68.3}, "the_same_rise_by_the_structures'_B3LYP-D4_kJ_per_mol": 188.1}, "rates": [{"celsius": 25, "barrier_by_ωB97M-V_kJ_per_mol": 170.9, "log10_of_the_rate_per_second_with_1_mol_per_L_of_etchant_with_its_parts_together": {"ωB97M-V": -17.2, "PBE0-D3(BJ)": -16.9, "r²SCAN-D4": -13.7, "LC-ωPBE-D3(BJ)": -17.5, "ωB97M-V in C-PCM": -18.8}}, {"celsius": 80, "barrier_by_ωB97M-V_kJ_per_mol": 183.1, "log10_of_the_rate_per_second_with_1_mol_per_L_of_etchant_with_its_parts_together": {"ωB97M-V": -14.2, "PBE0-D3(BJ)": -14.0, "r²SCAN-D4": -11.3, "LC-ωPBE-D3(BJ)": -14.5, "ωB97M-V in C-PCM": -15.6}}], "another_path": {"mechanism": "associative: the centre takes a new group, and the bond breaks afterwards", "points": ["the reactants' complex", {"point": "saddle 3", "what": "Between the two ends of its descents, Si2–F7 forms and H20 moves from F7 to F8.", "unstable_mode_per_cm": "148i", "that_mode_mostly_changes": ["Si2–F7"], "free_energy_at_25_C_kJ_per_mol": {"ωB97M-V": 64.3, "PBE0-D3(BJ)": 71.4, "r²SCAN-D4": 63.6, "LC-ωPBE-D3(BJ)": 68.6, "ωB97M-V in C-PCM": 69.8}, "energy_without_thermal_terms_by_ωB97M-V_kJ_per_mol": 13.3, "centre": "Si2", "centre's_charge": 1.82, "centre's_neighbours": [{"atoms": "Si2–C6", "group": "CH₃, which leaves", "length_ang": 1.846, "bond_order": 0.82, "charge": -0.92}, {"atoms": "Si2–O1", "group": "OH₂", "length_ang": 1.775, "bond_order": 0.51, "charge": -0.72, "hydrogen_bonds_accepted": 0, "angle_from_the_leaving_atom": 99}, {"atoms": "Si2–O3", "group": "OH", "length_ang": 1.625, "bond_order": 0.81, "charge": -0.92, "hydrogen_bonds_accepted": 0, "angle_from_the_leaving_atom": 122}, {"atoms": "Si2–O4", "group": "O(Si)", "length_ang": 1.635, "bond_order": 0.73, "charge": -1.01, "hydrogen_bonds_accepted": 0, "angle_from_the_leaving_atom": 117}, {"atoms": "Si2–F7", "group": "F", "length_ang": 2.344, "bond_order": 0.15, "charge": -0.61, "hydrogen_bonds_accepted": 1, "angle_from_the_leaving_atom": 81}], "other_changing_bonds": [{"atoms": "F7–H20", "length_ang": 1.201, "bond_order": 0.35}, {"atoms": "F8–H20", "length_ang": 1.088, "bond_order": 0.46}]}, {"point": "intermediate 2", "what": "an adduct", "molecules": "Si₂CH₉O₃F + HF + 3 H₂O", "free_energy_at_25_C_kJ_per_mol": {"ωB97M-V": 32.5, "PBE0-D3(BJ)": 38.7, "r²SCAN-D4": 32.0, "LC-ωPBE-D3(BJ)": 39.8, "ωB97M-V in C-PCM": 32.2}, "energy_without_thermal_terms_by_ωB97M-V_kJ_per_mol": -38.3, "centre": "Si2", "centre's_charge": 1.83, "centre's_neighbours": [{"atoms": "Si2–C6", "group": "CH₃, which leaves", "length_ang": 1.861, "bond_order": 0.79, "charge": -0.93}, {"atoms": "Si2–O1", "group": "OH", "length_ang": 1.683, "bond_order": 0.69, "charge": -0.87, "hydrogen_bonds_accepted": 1, "angle_from_the_leaving_atom": 121}, {"atoms": "Si2–O3", "group": "OH₂", "length_ang": 1.974, "bond_order": 0.35, "charge": -0.72, "hydrogen_bonds_accepted": 0, "angle_from_the_leaving_atom": 88}, {"atoms": "Si2–O4", "group": "O(Si)", "length_ang": 1.661, "bond_order": 0.69, "charge": -1.02, "hydrogen_bonds_accepted": 0, "angle_from_the_leaving_atom": 121}, {"atoms": "Si2–F8", "group": "F", "length_ang": 1.717, "bond_order": 0.5, "charge": -0.64, "hydrogen_bonds_accepted": 0, "angle_from_the_leaving_atom": 97}]}, {"point": "saddle 4", "what": "Between the two ends of its descents, Si2–C6 breaks, H22 moves from O9 to F8, H24 moves from O1 to O10, H25 moves from F8 to C6 and H27 moves from O10 to O9.", "unstable_mode_per_cm": "931i", "that_mode_mostly_changes": ["F8–H25", "C6–H25"], "free_energy_at_25_C_kJ_per_mol": {"ωB97M-V": 173.5, "PBE0-D3(BJ)": 170.3, "r²SCAN-D4": 152.1, "LC-ωPBE-D3(BJ)": 175.5, "ωB97M-V in C-PCM": 180.2}, "energy_without_thermal_terms_by_ωB97M-V_kJ_per_mol": 105.8, "centre": "Si2", "centre's_charge": 1.89, "centre's_neighbours": [{"atoms": "Si2–C6", "group": "CH₄, which leaves", "length_ang": 2.101, "bond_order": 0.4, "charge": -0.85}, {"atoms": "Si2–O1", "group": "OH", "length_ang": 1.727, "bond_order": 0.58, "charge": -0.86, "hydrogen_bonds_accepted": 1, "angle_from_the_leaving_atom": 87}, {"atoms": "Si2–O3", "group": "OH", "length_ang": 1.673, "bond_order": 0.71, "charge": -0.86, "hydrogen_bonds_accepted": 1, "angle_from_the_leaving_atom": 133}, {"atoms": "Si2–O4", "group": "O(Si)", "length_ang": 1.659, "bond_order": 0.69, "charge": -1.02, "hydrogen_bonds_accepted": 0, "angle_from_the_leaving_atom": 110}, {"atoms": "Si2–F7", "group": "F", "length_ang": 1.704, "bond_order": 0.51, "charge": -0.63, "hydrogen_bonds_accepted": 0, "angle_from_the_leaving_atom": 84}], "other_changing_bonds": [{"atoms": "O1–H24", "length_ang": 1.506, "bond_order": 0.19}, {"atoms": "C6–H25", "length_ang": 1.293, "bond_order": 0.5}, {"atoms": "F8–H22", "length_ang": 1.568, "bond_order": 0.14}, {"atoms": "F8–H25", "length_ang": 1.283, "bond_order": 0.28}, {"atoms": "O9–H27", "length_ang": 1.503, "bond_order": 0.21}, {"atoms": "O10–H24", "length_ang": 1.034, "bond_order": 0.64}, {"atoms": "O10–H27", "length_ang": 1.038, "bond_order": 0.63}]}, "the products' complex"], "barrier_at_25_C_kJ_per_mol": {"ωB97M-V": 173.5, "PBE0-D3(BJ)": 170.3, "r²SCAN-D4": 152.1, "LC-ωPBE-D3(BJ)": 175.5, "ωB97M-V in C-PCM": 180.2}}, "a_third_path": {"mechanism": "dissociative: the bond breaks before the new group binds", "points": ["the reactants' complex", {"point": "saddle 5", "what": "Between the two ends of its descents, Si2–C6 breaks, H12 moves from O1 to O10, H20 moves from O3 to C6 and H21 moves from F8 to F7.", "unstable_mode_per_cm": "522i", "that_mode_mostly_changes": ["C6–H20", "O3–H20"], "free_energy_at_25_C_kJ_per_mol": {"ωB97M-V": 175.1, "PBE0-D3(BJ)": 169.6, "r²SCAN-D4": 157.2, "LC-ωPBE-D3(BJ)": 177.6, "ωB97M-V in C-PCM": 179.5}, "energy_without_thermal_terms_by_ωB97M-V_kJ_per_mol": 123.0, "centre": "Si2", "centre's_charge": 1.93, "centre's_neighbours": [{"atoms": "Si2–C6", "group": "CH₄, which leaves", "length_ang": 1.997, "bond_order": 0.44, "charge": -0.92}, {"atoms": "Si2–O1", "group": "OH", "length_ang": 1.605, "bond_order": 0.84, "charge": -0.93, "hydrogen_bonds_accepted": 0, "angle_from_the_leaving_atom": 110}, {"atoms": "Si2–O3", "group": "OH", "length_ang": 1.608, "bond_order": 0.83, "charge": -0.92, "hydrogen_bonds_accepted": 0, "angle_from_the_leaving_atom": 110}, {"atoms": "Si2–O4", "group": "O(Si)", "length_ang": 1.607, "bond_order": 0.76, "charge": -1.01, "hydrogen_bonds_accepted": 0, "angle_from_the_leaving_atom": 99}], "other_changing_bonds": [{"atoms": "O3–H20", "length_ang": 2.67, "bond_order": 0}, {"atoms": "C6–H20", "length_ang": 1.243, "bond_order": 0.55}, {"atoms": "F7–H21", "length_ang": 1.372, "bond_order": 0.23}, {"atoms": "F8–H21", "length_ang": 1.001, "bond_order": 0.57}]}, {"point": "intermediate 3", "what": "an intermediate with the bond broken and nothing in its place", "molecules": "Si₂H₄O₃ + CH₄ + 2 HF + 3 H₂O", "free_energy_at_25_C_kJ_per_mol": {"ωB97M-V": 149.8, "PBE0-D3(BJ)": 148.7, "r²SCAN-D4": 140.4, "LC-ωPBE-D3(BJ)": 157.8, "ωB97M-V in C-PCM": 145.3}, "energy_without_thermal_terms_by_ωB97M-V_kJ_per_mol": 106.8, "centre": "Si2", "centre's_charge": 1.94, "centre's_neighbours": [{"atoms": "Si2–C6", "group": "CH₄, which leaves", "length_ang": 3.043, "bond_order": 0, "charge": -0.69}, {"atoms": "Si2–O1", "group": "O", "length_ang": 1.543, "bond_order": 1.14, "charge": -0.98, "hydrogen_bonds_accepted": 2, "angle_from_the_leaving_atom": 91}, {"atoms": "Si2–O3", "group": "OH", "length_ang": 1.574, "bond_order": 0.96, "charge": -0.9, "hydrogen_bonds_accepted": 0, "angle_from_the_leaving_atom": 94}, {"atoms": "Si2–O4", "group": "O(Si)", "length_ang": 1.58, "bond_order": 0.84, "charge": -0.99, "hydrogen_bonds_accepted": 0, "angle_from_the_leaving_atom": 89}]}, {"point": "held point 1", "what": "No lower saddle was found for this part, in which Si2–F7 forms, H12 moves from O11 to O1 and H21 moves from F7 to F8. In its place this is the structure relaxed with Si2–F7 held apart, from which DFT falls to the bonded side when it's let go.", "force_left_on_that_bond_eV_per_ang": 0.09, "free_energy_at_25_C_kJ_per_mol": {"ωB97M-V": 159.7, "PBE0-D3(BJ)": 158.5, "r²SCAN-D4": 146.8, "LC-ωPBE-D3(BJ)": 166.5, "ωB97M-V in C-PCM": 165.7}, "energy_without_thermal_terms_by_ωB97M-V_kJ_per_mol": 110.7, "centre": "Si2", "centre's_charge": 1.94, "centre's_neighbours": [{"atoms": "Si2–C6", "group": "CH₄, which leaves", "length_ang": 3.853, "bond_order": 0, "charge": -0.67}, {"atoms": "Si2–O1", "group": "O", "length_ang": 1.537, "bond_order": 1.21, "charge": -1.02, "hydrogen_bonds_accepted": 1, "angle_from_the_leaving_atom": 90}, {"atoms": "Si2–O3", "group": "OH", "length_ang": 1.583, "bond_order": 0.92, "charge": -0.9, "hydrogen_bonds_accepted": 0, "angle_from_the_leaving_atom": 121}, {"atoms": "Si2–O4", "group": "O(Si)", "length_ang": 1.582, "bond_order": 0.83, "charge": -0.99, "hydrogen_bonds_accepted": 0, "angle_from_the_leaving_atom": 60}, {"atoms": "Si2–F7", "group": "FH", "length_ang": 3.277, "bond_order": 0, "charge": -0.59, "hydrogen_bonds_accepted": 0, "angle_from_the_leaving_atom": 59}]}, "the products' complex"], "barrier_at_25_C_kJ_per_mol": {"ωB97M-V": 175.1, "PBE0-D3(BJ)": 169.6, "r²SCAN-D4": 157.2, "LC-ωPBE-D3(BJ)": 177.6, "ωB97M-V in C-PCM": 179.5}}, "net_reaction": {"about": "That bond's reaction with the neutral reagent, between separate molecules in the continuum with no explicit water, each at 1 mol/L but for water, which is pure. Against eight measured equilibria, ωB97M-V's net reactions are 28 kJ/mol (109%) too favourable for the four in which HF replaces a borate's OH, and 6 (47%) off on average for the rest. Against the NBS tables (Wagman et al., J. Phys. Chem. Ref. Data 11, Suppl. 2, 1982), ωB97M-V in SMD hydrates a lone HF 14 kJ/mol (43%) too weakly, and a water 4 kJ/mol (16%) too strongly, which by itself makes the side with HF too high.", "smiles": "C[Si](O)(O)O[SiH3] + F >> C + O[Si](O)(F)O[SiH3]", "free_energy_at_25_C_kJ_per_mol": {"ωB97M-V": -132.0, "PBE0-D3(BJ)": -125.2, "r²SCAN-D4": -138.4, "LC-ωPBE-D3(BJ)": -126.3, "CCSD(T)": -134.4, "ωB97M-V in C-PCM": -138.0}, "energy_without_thermal_terms_by_ωB97M-V_kJ_per_mol": -128.7}, "other_saddles_or_held_points": {"about": "These are the structures' own B3LYP-D4 energies, with no thermal terms, above the reactants' complex. None is on the paths above.", "list": [{"between": ["intermediate 3", "an intermediate with the bond broken and nothing in its place"], "is_a_saddle": true, "energy_kJ_per_mol": 149.0, "changing_bonds_ang": ["O–H 1.21", "O–H 1.20"]}]}, "starts_in_the_search": 7593, "series": ["Si–CH₃, with OH or OSiH₃ on the centre, in which what changes is the number of OSiH₃ groups on the centre", "Si(OSiH₃)(OH)₂–CH₃ with each etchant"], "structures_ang": {"the separate cluster": ["C -0.397 -0.706 -1.971", "Si 0.187 -0.639 -0.228", "O 1.637 -1.423 -0.179", "O -0.876 -1.294 0.856", "O 0.368 0.902 0.288", "Si 0.000 2.008 1.450", "H -0.552 -1.749 -2.290", "H -1.351 -0.166 -2.078", "H 0.341 -0.245 -2.646", "H 2.095 -1.509 0.671", "H -1.137 -2.221 0.750", "H 0.542 1.575 2.761", "H 0.614 3.298 1.059", "H -1.471 2.168 1.558"], "the reactants' complex": ["O 0.664 -1.369 0.825", "Si 0.153 -1.231 -0.753", "O -1.072 -0.141 -0.705", "O 1.382 -0.640 -1.654", "Si 2.691 0.354 -1.763", "C -0.434 -2.839 -1.420", "F 1.116 2.678 1.272", "F -2.099 0.732 3.111", "O -0.519 2.430 -0.874", "O -3.043 -0.207 1.109", "O 0.553 0.731 2.534", "H 1.368 -2.003 1.036", "H -0.857 0.838 -0.795", "H 2.268 1.677 -2.280", "H 3.659 -0.261 -2.700", "H 3.317 0.521 -0.429", "H -0.730 -2.737 -2.476", "H -1.303 -3.198 -0.847", "H 0.361 -3.599 -1.354", "H 0.866 1.826 1.830", "H -2.523 0.345 2.253", "H -0.034 2.647 -1.686", "H 0.115 2.602 -0.142", "H -3.781 0.325 0.770", "H -2.343 -0.192 0.399", "H 0.620 -0.057 1.935", "H -0.393 0.769 2.802"], "saddle 1": ["O -1.371 0.753 -0.213", "Si -0.329 0.239 1.004", "O -0.831 0.465 2.571", "O -0.766 -1.423 0.925", "Si -1.517 -2.474 1.946", "C 1.484 0.137 0.609", "F 0.043 2.325 1.122", "F 1.069 -0.707 -2.916", "O -0.005 -2.377 -1.512", "O 0.971 3.329 -0.824", "O -0.155 1.744 -2.436", "H -1.978 0.053 -0.500", "H -0.729 1.374 2.890", "H -2.885 -2.011 2.290", "H -1.611 -3.775 1.241", "H -0.742 -2.658 3.198", "H 1.814 -0.908 0.526", "H 2.076 0.630 1.395", "H 1.708 0.646 -0.340", "H 0.631 -1.390 -2.307", "H -0.711 1.382 -1.700", "H -0.273 -2.055 -0.612", "H 0.602 -3.118 -1.354", "H 1.940 3.248 -0.809", "H 0.572 2.889 0.100", "H 0.613 2.709 -1.582", "H 0.382 0.972 -2.711"], "intermediate 1": ["O -1.876 -0.171 -0.188", "Si -0.980 -0.457 1.235", "O -0.115 0.847 1.893", "O 0.461 -0.735 0.137", "Si 2.061 -0.449 0.444", "C -0.866 -2.183 1.941", "F -2.374 -0.016 2.184", "F 0.114 -1.981 -1.880", "O 0.642 0.266 -3.336", "O 0.237 2.922 0.093", "O -0.912 1.597 -1.782", "H -2.811 0.019 -0.012", "H -0.560 1.261 2.647", "H 2.427 -0.865 1.820", "H 2.834 -1.262 -0.527", "H 2.422 0.976 0.253", "H -0.945 -2.920 1.125", "H -1.641 -2.402 2.688", "H 0.122 -2.334 2.406", "H -0.392 2.185 -1.117", "H -1.333 0.863 -1.200", "H 0.543 -0.628 -2.941", "H 1.583 0.485 -3.242", "H 0.191 2.230 0.799", "H 0.229 -1.462 -0.989", "H 1.184 3.085 -0.043", "H -0.246 1.128 -2.407"], "saddle 2": ["O -1.515 0.984 0.482", "Si -0.851 -0.356 1.246", "O -0.529 -0.208 2.879", "O 0.751 0.103 0.810", "Si 1.761 1.160 1.578", "C -0.425 -2.209 0.451", "F -2.401 -1.017 1.533", "F -1.605 -1.239 -1.574", "O -0.045 0.220 -2.819", "O 1.999 -0.672 -1.560", "O -0.365 2.382 -1.502", "H -2.483 0.996 0.458", "H -1.275 -0.408 3.463", "H 2.438 0.525 2.735", "H 2.795 1.558 0.590", "H 1.042 2.372 2.039", "H -1.154 -3.027 0.363", "H -0.113 -2.268 1.512", "H 0.494 -2.403 -0.115", "H -0.819 1.956 -0.727", "H -0.998 3.021 -1.863", "H -0.744 -0.388 -2.366", "H 0.844 -0.120 -2.436", "H 2.808 -0.143 -1.641", "H -1.048 -1.517 -0.474", "H 1.620 -0.448 -0.676", "H -0.179 1.146 -2.386"], "the products' complex": ["O -0.299 -1.389 -0.475", "Si -0.940 -0.333 0.566", "O -1.621 0.963 -0.141", "O 0.077 0.212 1.687", "Si 1.601 0.521 2.237", "C 0.642 -3.225 2.527", "F -2.079 -1.161 1.339", "F 1.466 -0.449 -2.183", "O 0.384 1.523 -2.907", "O -2.269 0.790 -2.752", "O 0.145 3.080 -0.724", "H 0.389 -1.084 -1.119", "H -1.956 0.880 -1.072", "H 1.893 1.960 2.033", "H 1.652 0.193 3.678", "H 2.580 -0.300 1.488", "H 1.071 -4.064 3.095", "H 0.316 -2.440 3.224", "H 1.401 -2.819 1.843", "H -0.492 2.444 -0.332", "H 0.903 3.085 -0.119", "H 0.401 2.160 -2.138", "H -0.570 1.279 -2.993", "H -2.502 -0.094 -3.080", "H -0.221 -3.577 1.944", "H -2.957 1.383 -3.096", "H 0.987 0.463 -2.528"], "saddle 3": ["O 0.312 -0.847 1.715", "Si 0.280 0.334 0.391", "O -1.210 0.875 0.747", "O 0.384 -0.711 -0.862", "Si 0.444 -0.722 -2.511", "C 1.793 1.304 0.817", "F 0.232 1.880 -1.370", "F -1.357 3.008 -2.571", "O 2.462 -2.160 2.223", "O -1.684 -2.433 2.030", "O -3.100 1.787 -0.940", "H 1.174 -1.359 1.915", "H -1.837 1.233 0.066", "H 1.635 -0.007 -3.022", "H -0.792 -0.165 -3.106", "H 0.550 -2.150 -2.900", "H 2.471 1.360 -0.047", "H 1.517 2.332 1.097", "H 2.333 0.849 1.660", "H -0.593 2.476 -2.008", "H -2.604 2.266 -1.643", "H 3.010 -1.716 2.891", "H 3.032 -2.229 1.439", "H -0.490 -1.472 1.832", "H -2.463 -1.962 2.369", "H -1.972 -2.814 1.184", "H -3.524 1.043 -1.395"], "intermediate 2": ["O -0.068 -0.906 1.004", "Si 1.102 -0.903 -0.206", "O 0.442 0.900 -0.659", "O 0.597 -1.288 -1.740", "Si 0.477 -2.663 -2.635", "C 2.769 -0.133 0.093", "F -2.074 1.046 -1.581", "F 1.567 -2.517 0.151", "O -3.340 1.466 0.411", "O -1.451 1.043 2.239", "O 0.429 2.760 1.244", "H -0.101 -1.738 1.500", "H 0.489 1.610 0.048", "H 1.809 -3.277 -2.861", "H -0.105 -2.282 -3.944", "H -0.411 -3.656 -1.982", "H 3.464 -0.833 0.576", "H 3.207 0.182 -0.868", "H 2.684 0.768 0.720", "H -0.468 0.936 -1.039", "H -0.226 2.282 1.806", "H -2.647 1.213 -0.731", "H -4.066 0.831 0.517", "H -2.712 1.298 1.172", "H -0.950 0.280 1.846", "H 1.246 2.785 1.766", "H -1.661 0.796 3.152"], "saddle 4": ["O 1.204 -0.195 0.199", "Si -0.369 -0.010 0.888", "O -0.561 1.435 0.067", "O 0.169 0.079 2.455", "Si -0.528 0.164 3.946", "C -0.734 -2.010 0.354", "F -2.011 -0.027 1.342", "F -1.582 -0.822 -1.725", "O 0.155 -0.571 -3.598", "O 1.918 0.510 -2.129", "O 0.967 2.860 -1.673", "H 1.774 -0.860 0.611", "H -1.460 1.793 0.107", "H 0.571 0.243 4.937", "H -1.384 1.370 4.070", "H -1.343 -1.045 4.218", "H -1.710 -2.508 0.437", "H -0.340 -2.043 1.389", "H -0.013 -2.593 -0.234", "H 1.572 3.463 -1.214", "H 0.404 2.454 -0.966", "H -0.555 -0.720 -2.905", "H 0.399 -1.450 -3.925", "H 1.666 0.161 -1.189", "H -1.108 -1.226 -0.604", "H 1.650 1.494 -2.075", "H 1.250 0.056 -2.781"], "saddle 5": ["O 0.751 1.430 0.948", "Si 0.290 -0.087 1.197", "O -1.156 -0.515 0.639", "O 0.420 -0.444 2.759", "Si 0.221 -1.390 4.097", "C 1.677 -1.340 0.490", "F 0.888 -0.224 -1.754", "F 1.543 1.884 -2.623", "O -2.353 0.864 -1.279", "O -0.458 2.856 -0.893", "O -1.324 -0.718 -3.195", "H 0.304 2.000 0.244", "H -1.628 0.000 -0.080", "H 0.603 -0.585 5.277", "H 1.096 -2.580 3.980", "H -1.196 -1.811 4.197", "H 1.195 -2.247 0.882", "H 2.262 -1.729 -0.370", "H 2.468 -0.941 1.142", "H 1.244 -0.738 -0.508", "H 1.295 0.989 -2.248", "H -3.318 0.945 -1.247", "H -2.134 0.332 -2.089", "H 0.164 2.759 -1.639", "H -1.206 2.253 -1.109", "H -0.457 -0.615 -2.739", "H -1.191 -0.346 -4.080"], "intermediate 3": ["O 0.396 0.092 1.137", "Si 1.092 0.384 -0.209", "O 0.391 0.979 -1.487", "O 2.652 0.221 -0.401", "Si 4.155 -0.336 0.071", "C 0.730 -2.507 -1.089", "F 1.267 -0.791 3.247", "F -3.066 -0.994 -0.522", "O -2.089 1.318 -1.725", "O -2.280 0.152 1.431", "O -2.807 2.727 0.560", "H 0.931 -0.433 2.385", "H -0.643 1.124 -1.569", "H 4.612 -1.287 -0.963", "H 4.026 -0.998 1.386", "H 5.046 0.840 0.150", "H 1.313 -1.925 -1.818", "H 1.295 -2.627 -0.153", "H 0.542 -3.501 -1.521", "H -2.734 -0.527 0.348", "H -0.240 -2.028 -0.891", "H -2.499 0.456 -1.501", "H -2.372 1.913 -0.991", "H -1.289 0.125 1.371", "H -2.511 1.095 1.253", "H -2.215 3.434 0.866", "H -3.702 3.094 0.634"], "held point 1": ["O -0.851 -0.938 -0.787", "Si 0.640 -0.577 -0.681", "O 1.508 -0.523 0.641", "O 1.503 -0.303 -1.978", "Si 2.938 0.125 -2.720", "C 0.003 2.587 -2.785", "F -0.432 2.183 0.723", "F -1.563 0.965 2.413", "O 0.461 -0.661 2.960", "O -2.051 -3.114 2.500", "O -2.488 -0.946 1.125", "H -1.831 -0.974 0.318", "H 1.086 -0.615 1.579", "H 3.883 -1.001 -2.565", "H 3.460 1.346 -2.070", "H 2.628 0.366 -4.142", "H -0.457 3.567 -2.979", "H -0.764 1.887 -2.424", "H 0.788 2.698 -2.023", "H 0.445 2.198 -3.714", "H -0.918 1.689 1.448", "H 0.074 -1.537 3.121", "H -0.314 -0.048 2.882", "H -2.085 -2.968 3.460", "H -1.164 -3.474 2.334", "H -2.320 -1.784 1.673", "H -2.178 -0.146 1.691"]}, "run_times": ["search by a learned potential (OrbMol-v2) plus a model of solvation (27 atoms): 868 s on 32 vCPUs (AMD EPYC).", "convergence of saddles, with the descents to their ends, by B3LYP-D4 in C-PCM water, in PySCF, 15 runs (27 atoms): 81 to 1,659 s each on 8 vCPUs (AMD EPYC, Intel Xeon).", "relaxation of the lowest candidates by B3LYP-D4 in C-PCM water, in PySCF, 6 runs (27 atoms): 145 to 534 s each on 8 vCPUs (AMD EPYC, Intel Xeon).", "vibrations by B3LYP-D4 in C-PCM water, in PySCF, 12 runs (27 atoms): 679 to 1,469 s each on 16 vCPUs (AMD EPYC, Intel Xeon).", "def2-TZVPD single points in PySCF, in four functionals in SMD water, and in ωB97M-V also in C-PCM and a vacuum, 17 runs (2 to 27 atoms): 11 to 1,494 s each on 4 vCPUs (AMD EPYC, Intel Xeon).", "search by a learned potential (OrbMol-v2) plus a model of solvation, 3 runs (11 to 14 atoms): 97 to 159 s each on 16 vCPUs (AMD EPYC, Intel Xeon).", "relaxation of the lowest candidates by B3LYP-D4 in C-PCM water, in PySCF, 5 runs (2 to 14 atoms): 12 to 236 s each on 4 vCPUs (AMD EPYC).", "vibrations by B3LYP-D4 in C-PCM water, in PySCF, 5 runs (2 to 14 atoms): 7 to 393 s each on 4 vCPUs (AMD EPYC).", "search by a learned potential (OrbMol-v2) plus a model of solvation, 2 runs (2 to 5 atoms): 11 to 12 s each on 4 vCPUs (AMD EPYC)."]}